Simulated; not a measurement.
{"formula": "PtS2", "space_group": "P-3m1", "property": "the optical frequencies, with the atoms that move in each", "method": {"name": "lattice dynamics at Γ, starting from the crystal as relaxed in rVV10", "program": "VASP 6.6.1", "run_in": "rVV10", "as_run": ["VASP calculated the vibrations at Γ from displacements in rVV10, for the relaxed crystal."], "in_general": "The harmonic frequencies at the zone centre of the primitive cell are calculated in the ground state's own method and magnetic order, for a metal or an insulator. They leave out the longitudinal shift, anharmonicity and the rest of the zone, so they can't show that a crystal is stable. Against 15 or more crystals' measurements, r²SCAN's and HSE06's highest frequency was typically 2 or 3% off, more if soft. Our DFT code gives the force constants, or VASP the forces on displaced atoms, from which our own scripts take them. The scripts impose the crystal's symmetry and the acoustic sum rule, and find the modes."}, "notes": ["VASP calculated the vibrations at Γ from displacements in rVV10, for the relaxed crystal."], "structure": {"cell": {"a": 3.629, "c": 5.013}, "sites": [["Pt", "1a", 0, 0, 0], ["S", "2d", "1/3", "2/3", 0.2477]], "relaxed_in": "rVV10", "starting_structure": "a measured one from the Crystallography Open Database"}, "values": {"lowest_optical_vibration_at_Γ_in_cm⁻¹": 275, "highest_vibration_at_Γ_without_the_longitudinal_shift_in_cm⁻¹": 319}, "notes_on_the_results": {"notes": ["Optical vibrations at Γ in cm⁻¹, each with the element that has the largest share of its kinetic energy: 275 (×2, 100% S), 284 (×2, 75% S), 306 (75% S), 319 (100% S). In a polar crystal these are the transverse frequencies.", "Each element's frequency in cm⁻¹, if one of its atoms moved in every primitive cell, all in step, with the other atoms held, as a root mean square over sites and directions: Pt 145 and S 272. That leaves out the forces between an atom and its own copies, the nearest 3.6 Å away, so an atom that moved alone could be far faster. The root mean square of all the frequencies at Γ, with the three acoustic ones as zero, is 237 cm⁻¹."]}, "run_times": {"this_calculation": ["VASP, rVV10 forces in one displaced cell for Γ phonons, 3 runs (3 atoms, 800 k-points): 65 to 76 s each on 16 vCPUs, summing to 3.5 min."]}}